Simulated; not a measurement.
{"formula": "RbCr3O8", "space_group": "C2/m", "property": "orbital make-up of the electronic states", "method": {"name": "r²SCAN+U (U = 1 eV on Cr), with Löwdin's projections of the states", "program": "our DFT code", "known_error": "In our tests on eleven compounds of Cr to Ni, VASP's U, which acts on other orbitals than our DFT code's, gave the d states 1 to 9 points more of the valence edge, in one made the lowest empty state another band's, and moved the d states' centre up by up to 0.4 eV and the anion's p down by up to 0.6 in the five where those were compared, while another choice of orbitals often changes a share by 10 to 60% of itself."}, "notes": ["Our DFT code projects the states on free atoms' orbitals, made orthogonal by Löwdin's method, and our own script averages over energy, so counts and shares are approximate.", "A shell's centre is the mean energy of the middle 80% of its filled states, over all its element's atoms, and its marks are the means around their 10% and 90% points. Its count includes its share of the bonds, so a formally empty shell has one too.", "What a shell has below the lowest energy that is counted, as in the 2s bands of N, O and F, is left out, so its count can be short.", "Energies are from the valence-band top, and states are counted down to −12 eV, or −17 for Rb 4p. A shell may have gaps between its marks, so its centre is a mean and needn't be a level. Weight in a distant band can pull a mark far out, and the centre too.", "The U lowers the filled states of the shell that it acts on and raises the empty ones, so these figures depend on its size.", "The shares of the highest filled and the lowest empty state are means over any states that are degenerate with them. Those within 0.3 eV can differ, since a flatter band nearby can outweigh that state.", "The rest of the states lies in shells that aren't named, such as most elements' outer s, or in no orbital, as between the atoms. Most metals' empty p shells aren't projected on, so their neighbours' counts and shares take in part of that weight.", "These states are calculated without spin–orbit coupling, which would split Rb 4p.", "The remaining notes are on the crystal's structure and ground state.", "In our tests on oxides, the gap in r²SCAN with a U missed measured ones by 0.5 eV on average, and was about as often too wide as too narrow.", "r²SCAN+U can choose the wrong magnetic order, or give one to a crystal that really has none."], "values": {"filled_shells": {"Rb 4p": {"electrons_per_atom": 6.0, "centre_eV": -8.68, "lower_mark_eV": -8.7, "upper_mark_eV": -8.6}, "Cr 3d": {"electrons_per_atom": 3.9, "centre_eV": -3.82, "lower_mark_eV": -5.3, "upper_mark_eV": -0.5}, "O 2p": {"electrons_per_atom": 4.7, "centre_eV": -2.97, "lower_mark_eV": -5.1, "upper_mark_eV": -1.1}}, "shares_within_0.3_eV_of_the_valence_band_top_percent": {"Cr 3d": 56, "O 2p": 41, "the rest": 3}, "shares_within_0.3_eV_of_the_conduction_band_bottom_percent": {"Cr 3d": 63, "O 2p": 30, "the rest": 7}, "shares_of_the_highest_filled_state_percent": {"Cr 3d": 54, "O 2p": 43, "the rest": 3}, "shares_of_the_lowest_empty_state_percent": {"Cr 3d": 71, "O 2p": 23, "the rest": 6}}, "structure": {"cell": {"a": 8.615, "b": 5.45, "c": 8.016, "beta": 95.84}, "sites": [["Rb", "2a", 0, 0, 0], ["Cr", "2c", 0, 0, 0.5], ["Cr", "4i", 0.3755, 0, 0.6953], ["O", "4i", 0.2248, 0, 0.5534], ["O", "4i", 0.3232, 0, 0.881], ["O", "8j", 0.0175, 0.2495, 0.3273]], "relaxed_in": "r²SCAN+U (U = 1 eV on Cr)", "starting_structure": "a calculated one from the Materials Project"}, "ground_state": {"method": "r²SCAN+U", "program": "our DFT code", "energy_above_hull_meV_per_atom": 0, "magnetic_order": "antiferromagnetic"}, "notes_on_the_results": {"notes": ["The highest energy at which Rb 4p holds most of the states is −8.57 eV, and the next band begins 2.75 eV above that."]}, "run_times": {"this_property": ["Our DFT code, r²SCAN+U single point with density of states (24 atoms, 60 k-points, 539-point k-mesh for the density of states, spin-polarised): 5.8 min on 16 vCPUs (AMD EPYC)."]}}